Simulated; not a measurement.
{"formula": "RbTlWCl6", "space_group": "P-31c", "property": "relaxed structure and formation energy", "method": {"name": "r²SCAN+U+rVV10 (U = 3 eV on W)", "program": "dft", "known_error": "On oxides and halides with a U in our tests, it missed measured formation enthalpies by 0.03 eV per atom and volumes by 2% on average. Its competing phases and elements may have used any of our builds. Put on one zero, their energies agreed within 0.13 meV per atom in nine of ten, but about one magnetic run in fifty ended in another state."}, "notes": ["A learned potential took the relaxation's first steps, and DFT finished it. No distortion of lower symmetry was looked for, except any that an order of spins or orbitals brings, so the crystal may be unstable against one.", "The values with spin–orbit coupling rest on a further run, with no atom moved and the spins started along c. All the others leave it out.", "The hull is built from a list of measured and predicted phases of these elements, in the same method. Most of those were relaxed by a learned potential and then loosely by DFT, which in a few left the potential's cell as it was.", "The energies of the metals with a U, and of O₂, F₂ and Cl₂, each have a shift that is fitted to measured formation enthalpies.", "The formation energy is relative to bcc Rb, hcp Tl, W's fitted energy and Cl₂'s fitted energy.", "Our list of phases has no other structure of this formula, so none was compared.", "The formation energy isn't corrected for spin–orbit coupling.", "The magnetic orders were compared without spin–orbit coupling, which is strong on W, and can change which is lowest.", "r²SCAN+U+rVV10 can choose the wrong magnetic order, or give one to a crystal that really has none."], "caution": "Some of these results are doubtful; see the notes after them.", "values": {"formation_energy_eV_per_atom": -1.333, "energy_above_hull_meV_per_atom": 97, "band_gap_eV": 1.59, "gap_is_direct": false, "least_direct_gap_eV": 1.75, "density_g_per_cm3": 4.08, "volume_Å3_per_atom": 31.02, "magnetic_order": "antiferromagnetic", "kind_of_order_is_decided_in_this_method": false, "net_moment_μB_per_formula_unit": 0.0, "band_gap_with_spin_orbit_eV": 1.54, "dimensions_of_bonding": 3, "is_polar": false, "nearest_neighbours_Å": {"W–Cl": 2.4, "Tl–Cl": 3.19, "Rb–Cl": 3.26}, "neighbours": {"Rb": "6 Cl at 3.26 Å", "Tl": "6 Cl at 3.19 Å", "W": "6 Cl at 2.40 Å [WCl₆ octahedron]", "Cl": "1 W at 2.40 Å, 1 Tl at 3.19 Å and 1 Rb at 3.26 Å"}, "lowest_mixture_of_other_formulas": [{"formula": "Rb2WCl6", "space_group": "Fm-3m", "share_of_atoms": 0.5, "formation_energy_eV_per_atom": -1.689, "structure_is_from": "the Materials Project"}, {"formula": "Tl2WCl6", "space_group": "Fm-3m", "share_of_atoms": 0.5, "formation_energy_eV_per_atom": -1.171, "structure_is_from": "the Materials Project"}], "energy_above_that_mixture_meV_per_atom": 97}, "structure": {"cell": {"a": 7.721, "c": 10.814}, "sites": [["Rb", "2c", "1/3", "2/3", 0.25], ["Tl", "2b", 0, 0, 0], ["W", "2d", "2/3", "1/3", 0.25], ["Cl", "12i", 0.0818, 0.4103, 0.622]], "relaxed_in": "r²SCAN+U+rVV10 (U = 3 eV on W)", "before_relaxation": {"source": "a calculated one from the Alexandria database", "space_group": "P-31c", "cell": {"a": 7.777, "c": 11.542}, "sites": [["Rb", "2c", "1/3", "2/3", 0.25], ["Tl", "2b", 0, 0, 0], ["W", "2d", "2/3", "1/3", 0.25], ["Cl", "12i", 0.0845, 0.4128, 0.6294]]}}, "notes_on_the_results": {"notes": ["Through its 6 Cl, Tl shares corners with 6 W. Through its 6 Cl, W shares corners with 6 Tl. That count leaves out Rb.", "The magnetic order is undecided, since the lowest states are too close to rank with confidence. The spins lie 7.0 Å or more apart and hardly couple, so they would be paramagnetic at all but the lowest temperatures.", "The gap depends on the order: in r²SCAN+U+rVV10 and on the same k-points, another state, with a net moment of 2.0 μB per formula unit, has a gap that is 0.26 eV narrower.", "Occupations of the d shells' natural orbitals, out of 1 for each spin, with U = 3 eV on W: W, majority 0.98 × 2, 0.40 × 2, 0.24 and minority 0.36 × 2, 0.18, 0.15 × 2.", "The electrons with a U may settle in several states, and this is the lowest that a search found in this cell.", "The band gap is indirect, from a point near k = (0.33, 0.33, 0.17) to Γ. The least direct gap lies at a point near k = (0.33, 0.33, 0.23). Here k is in the reciprocal axes of the conventional cell.", "The gap in r²SCAN+U+rVV10 may be too narrow, but a U on Mo or W can also open a gap in a crystal that is really a metal."]}, "run_times": {"relaxation_and_ground_state": ["The learned potential PET-MAD, first guess at the structure, which DFT may not use (18 atoms): 15 s on 4 vCPUs (AMD EPYC).", "r²SCAN+U+rVV10 single point, 2 runs (18 atoms, 3×3×3 k-mesh): 35 s (light settings) and 85 s (spin-polarised) on 4 vCPUs (Intel Xeon).", "r²SCAN+U+rVV10 search for the lowest filling of the orbitals, 2 runs (18 atoms, 2×2×2 k-mesh, spin-polarised, light settings): 31 s to 7.1 min each on 4 vCPUs (Intel Xeon).", "r²SCAN+U+rVV10 single point, 6 runs (18 atoms, spin-polarised): from 26 s to 39 s (both of those: 3×3×3 k-mesh, light settings) on 4 vCPUs (Intel Xeon), summing to 3.0 min.", "r²SCAN+U+rVV10 single point, 3 runs (36 atoms, 12 k-points, spin-polarised, light settings): 20 to 31 s each on 16 vCPUs (Intel Xeon), summing to 74 s.", "r²SCAN+U+rVV10 relaxation, 3 runs (18 atoms, spin-polarised): from 22 s (81 k-points, 2 steps) to 31 s (3×3×3 k-mesh, 7 steps) on 16 vCPUs (Intel Xeon), summing to 81 s.", "r²SCAN+U+rVV10 single point with band energies, 3 runs (18 atoms, spin-polarised): from 9 s (18 k-points, bands at 11 k-points) to 55 s (81 k-points, bands at 34 k-points) on 16 vCPUs, summing to 1.7 min.", "r²SCAN+U+rVV10+SOC single point with band energies (18 atoms, 18 k-points, bands at 11 k-points): 34 s on 16 vCPUs (Intel Xeon).", "Together these used 2.1 vCPU-hours."]}}